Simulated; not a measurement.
{"formula": "SrIr2Sb2", "space_group": "P2_1/m", "property": "Mössbauer parameters", "of": {"nucleus": "193Ir"}, "method": {"name": "r²SCAN", "program": "dft", "known_error": "These runs use's own PAW data, which differ from the ground state's."}, "notes": ["Spin–orbit coupling is left out, which can move the gradients at and beside Ir and Sb. In our tests it moved some heavy elements' by next to nothing, and Bi's in Bi₂Se₃ by over half."], "structure": {"cell": {"a": 4.7, "b": 4.602, "c": 10.313, "beta": 92.07}, "sites": [["Sr", "2e", 0.2399, 0.25, 0.2492], ["Ir", "2e", 0.2621, 0.25, 0.6218], ["Ir", "2e", 0.8101, 0.25, 0.0043], ["Sb", "2e", 0.2929, 0.25, 0.8775], ["Sb", "2e", 0.7525, 0.25, 0.5026]], "relaxed_in": "r²SCAN", "starting_structure": "a calculated one from the Open Quantum Materials Database"}, "values": {"sites": {"Ir1": {"isomer_shift_mm_per_s": 0.01, "quadrupole_splitting_mm_per_s": -1.24, "Vzz_1e21_V_per_m2": -7.88, "asymmetry": 0.34, "Vzz_axis": "along c (towards a neighbouring Sb)"}, "Ir2": {"isomer_shift_mm_per_s": -0.62, "quadrupole_splitting_mm_per_s": 1.96, "Vzz_1e21_V_per_m2": 12.3, "asymmetry": 0.44, "Vzz_axis": "at 71° to its shortest bond (to Sb)"}}, "mean_isomer_shift_mm_per_s": -0.31}, "ground_state": {"method": "r²SCAN", "program": "dft", "energy_above_hull_meV_per_atom": 26, "magnetic_order": "none"}, "notes_on_the_results": {"notes": ["The parameters are for atoms at rest. Velocities are for the γ ray of 73 keV. The splitting has the sign of eQVzz, for the ground level's tabulated quadrupole moment Q of +751 mb (Stone, IAEA, INDC(NDS)-0833, 2021). A site's number counts its element's sites in the structure's order.", "By Löwdin's projections in the DFT code, Ir1's d orbitals hold 8.26 electrons, and dxy + dx²−y² − (dxz + dyz)/2 − dz² is −0.15, with z along the axis of Vzz; Ir2's d orbitals hold 8.26 electrons, and dxy + dx²−y² − (dxz + dyz)/2 − dz² is −0.14, with z along the axis of Vzz. These counts move charge from anions to cations, so they compare only between sites with like neighbours, and to about 0.03 electron. A positive imbalance makes Vzz more positive, but uneven p orbitals, which aren't counted, often outweigh it.", "The isomer shift is against Ir metal, from the density at the nucleus by a straight line that is fitted to the measured shifts of 7 sites. So few sites make the known error itself unsure, and five of them are complex ions, which we calculated in salts of our own choice."]}, "run_times": {"this_property": ["r²SCAN single point with electric field gradients (10 atoms, 1,728 k-points): 55 s on 16 vCPUs (Intel Xeon).", "r²SCAN single point with electric field gradients on a coarser k-mesh as a check (10 atoms, 840 k-points): 2.7 min on 4 vCPUs (Intel Xeon).", "r²SCAN single point (10 atoms, 432 k-points): 20 s on 16 vCPUs (AMD EPYC).", "Together these used 31 vCPU-minutes."]}}